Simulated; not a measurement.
{"formula": "Ta5Sb4", "space_group": "I4/m", "property": "surface energy and work function", "of": {"face": "(3 1 0)", "termination": "Sb (out of TaSb), with Ta at 0.45 Å, Sb at 1.22 Å, Ta (out of TaSb) at 2.07 Å and Ta at 2.70 Å beneath it as cut"}, "method": {"name": "r²SCAN on a slab", "program": "dft", "known_error": "In our r²SCAN tests, work functions were 0.2 eV too low on average and up to 0.7 (37 faces of 16 crystals), and five elements' mean surface energies within 21% of measurement; compounds' are untested."}, "notes": ["The surface stress is rough: in our test on one face of a metal, it went from 0.8 to 1.9 N/m with the mesh and the thickness.", "The cut isn't flat, but goes round some atoms.", "The cut breaks 10.3 Ta–Sb (2.79 Å) and 10.3 Ta–Ta (3.36 Å) bonds per nm², for the two new faces together.", "The slab is bare and stoichiometric. A learned potential (PET-OMat) chose its cut and starting positions, from which r²SCAN relaxed it. A reconstruction may have been missed, and no other thickness was tried.", "The values leave out spin–orbit coupling."], "caution": "The crystal's structure or ground state is in some doubt; see the notes after the results.", "values": {"surface_energy_J_per_m2": 1.04, "work_function_eV": 4.56, "tensile_surface_stress_averaged_over_directions_N_per_m": 0.4, "outer_atoms_move_out_from_slab_middle_A": {"Sb": 0.31}}, "structure": {"cell": {"a": 10.303, "c": 3.574}, "sites": [["Ta", "2a", 0, 0, 0], ["Ta", "8h", 0.3127, 0.373, 0], ["Sb", "8h", 0.0534, 0.294, 0]], "relaxed_in": "r²SCAN", "starting_structure": "a measured one from the Crystallography Open Database", "slab": {"atoms": 36, "thickness_A": 13.0, "surface_cell": {"a": 3.57, "b": 16.39, "gamma": 83.7}}}, "ground_state": {"method": "r²SCAN", "program": "dft", "energy_above_hull_meV_per_atom": 0, "magnetic_order": "none"}, "notes_on_the_results": {"notes": ["The remaining notes are on the crystal's structure and ground state.", "Learned potentials relaxed some other structures of this formula and put them higher, and DFT didn't calculate them, so one may still be lower."]}, "run_times": {"this_property": ["The learned potential PET-OMat, first guess at the structure, which DFT may not use (9 atoms): 8 s on 4 vCPUs (Intel Xeon).", "The learned potential PET-OMat, screening and relaxations of candidate slabs, 3 runs (at most 112 atoms): from 33 s (1 face) to 3.7 min (14 faces) on 16 vCPUs (AMD EPYC), summing to 5.4 min.", "r²SCAN relaxation in a fixed cell (18 atoms, 55 k-points, cell with vacuum, 6 steps): 52 s on 4 vCPUs (AMD EPYC 9R45).", "r²SCAN relaxation in a fixed cell (36 atoms, 33 k-points, cell with vacuum, 7 steps): 69 s on 16 vCPUs (AMD EPYC).", "r²SCAN single point, 4 runs: from 60 s (9 atoms, 1,152 k-points) to 3.7 min (9 atoms, 1,280 k-points) on 4 vCPUs, summing to 8.2 min.", "r²SCAN relaxation in a fixed cell (27 atoms, 44 k-points, cell with vacuum, 7 steps): 89 s on 16 vCPUs (Intel Xeon).", "r²SCAN single point, 2 runs: 54 s (9 atoms, 1,248 k-points) and 70 s (27 atoms, 96 k-points, cell with vacuum) on 16 vCPUs (Intel Xeon).", "Together these used 3.3 vCPU-hours.", "These runs were for 3 cuts of its faces together."]}}